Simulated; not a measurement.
{"formula": "Li2MgHfSe4", "space_group": "P2/m", "property": "band gap", "method": {"name": "HSE06, without phonons or spin–orbit coupling, but for the values that name the coupling", "program": "dft", "known_error": "In our tests on 150 semiconductors to which it gave 1 to 4 eV, HSE06 missed the measured gap by 0.3 eV on average, and was up to about 1 eV too narrow in ionic ones."}, "notes": ["The change that spin–orbit coupling makes to the gap is from HSE06 made self-consistent with it.", "In our tests on 16 gaps under 4 eV, HSE06 with the coupling was 0.2 eV narrower than measured on average, and it can be 1 eV narrower in an ionic crystal."], "structure": {"cell": {"a": 6.672, "b": 3.85, "c": 6.752, "beta": 108.84}, "sites": [["Li", "1a", 0, 0, 0], ["Li", "1e", 0.5, 0.5, 0], ["Mg", "1f", 0, 0.5, 0.5], ["Hf", "1g", 0.5, 0, 0.5], ["Se", "2m", 0.2508, 0, 0.7374], ["Se", "2n", 0.2601, 0.5, 0.2575]], "relaxed_in": "r²SCAN", "starting_structure": "a calculated one from the Alexandria database"}, "values": {"band_gap_eV": 1.53, "gap_type": "direct", "valence_top_at": "Γ", "conduction_bottom_at": "Γ", "least_direct_gap_eV": 1.53, "band_gap_with_spin_orbit_eV": 1.38, "least_direct_gap_with_spin_orbit_eV": 1.38}, "ground_state": {"method": "r²SCAN", "program": "dft", "energy_above_hull_meV_per_atom": 17, "band_gap_eV": 1.11, "band_gap_with_spin_orbit_eV": 0.98, "magnetic_order": "none"}, "run_times": {"this_property": ["HSE06 single point with band energies (8 atoms, 96 k-points, bands at 2 k-points): 11 s on 16 vCPUs (AMD EPYC).", "HSE06 single point (8 atoms, 45 k-points): 10 s on 16 vCPUs (Intel Xeon).", "HSE06+SOC single point (8 atoms, 45 k-points): 48 s on 16 vCPUs (AMD EPYC).", "Together these used 18 vCPU-minutes."]}}